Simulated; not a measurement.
{"formula": "InSb", "space_group": "P4_2/mnm", "property": "refractive index and optical absorption", "method": {"name": "r²SCAN+rVV10 by independent particles, moved to HSE06's gap, without excitons, local fields, phonons or spin–orbit coupling", "program": "dft", "known_error": "In our test on PbTe, whose gap spin–orbit coupling nearly closes, this method falsely made it a solar cell of 28% efficiency."}, "notes": ["The remaining notes are on the crystal's structure and ground state.", "With spin–orbit coupling a gap in r²SCAN+rVV10 is usually too narrow, so it needn't be nearer the real one than the gap without."], "caution": "Some of these results are doubtful; see the notes after them.", "structure": {"cell": {"a": 7.958, "c": 4.626}, "sites": [["In", "4f", 0.1761, 0.1761, 0], ["Sb", "4g", 0.1822, 0.8178, 0]], "relaxed_in": "r²SCAN+rVV10", "starting_structure": "a calculated one from the Alexandria database"}, "values": {"refractive_index_at_long_wavelengths": 3.6, "electronic_permittivity": 12.9, "refractive_index_at_589_nm": 4.22, "refractive_index_at_589_nm_by_polarisation": {"across c": 4.24, "along c": 4.18}, "birefringence_at_long_wavelengths": 0.107, "birefringence_at_589_nm": 0.058, "abbe_number": null, "onset_of_direct_absorption_at_1_per_μm_eV": 0.54, "onset_above_band_gap_eV": 0.12, "onset_of_direct_absorption_at_10_per_μm_eV": 1.94, "direct_absorption_at_589_nm_per_μm": 13, "efficiency_of_an_ideal_solar_cell_0.5_μm_thick_by_direct_absorption_percent": 9.7}, "measured": ["Measured on InSb (F-43m): electronic permittivity 15.7 (optical dielectric constant).", "Measured on InSb (phase not stated): electronic permittivity 15.3 (160 K, far-infrared reflectivity fit).", "Measured on InSb (F-43m): refractive index 4.1 (below the absorption edge).", "Measured on InSb (F-43m): refractive index 3.96 (at 10000 nm).", "Measured on InSb (zincblende, F-43m): refractive index 4.2 (at 7000 nm, near band-gap wavelength).", "Measured on InSb (F-43m): refractive index 3.9.", "Measured on InSb (F-43m): refractive index 4 (at 8000 nm).", "Measured on InSb (F-43m): refractive index 4.2 (at 1060 nm, 298 K).", "Measured on InSb (F-43m): refractive index 3.99 (single crystal, at 4300 nm).", "Measured on InSb (zincblende, F-43m): refractive index 3.9 (300 K)."], "ground_state": {"method": "r²SCAN+rVV10", "program": "dft", "energy_above_hull_meV_per_atom": 79, "magnetic_order": "none"}, "notes_on_the_results": {"notes": ["Spin–orbit coupling takes much of HSE06's gap, so this spectrum, which lacks it, may be far from the real one.", "Every transition is moved up by 0.23 eV, which makes the least direct gap 0.41 eV, as in HSE06. That is also its band gap.", "The transition across r²SCAN+rVV10's least direct gap, at Γ, is allowed: its Kane energy 2|p|²/m is 9.91 eV, as a mean over polarisations (15 across c and 0.00 along c). That is summed over the 2 transitions within about 0.03 eV of the lowest. Another strong transition lies only 0.09 eV higher, and isn't counted.", "Some polarisation reaches 1 per μm at 0.50 eV, and at 0.59 eV all of them do, a spread of 0.09 eV. By axis, it is first reached at 0.50 eV across c and 0.59 eV along c.", "Up to 7 eV, the mean ε₂, smoothed by 0.1 eV, has a peak of 20 at 2.8 eV.", "Light of 589 nm lies above the direct gap, so the index there is the real part of a complex one, which we haven't tested and which can change fast with the wavelength. The mean index rises by 0.5639 from 656 to 486 nm, for an Abbe number of 5.7, which doesn't count, since the crystal absorbs at or near those wavelengths.", "Sunlight (AM1.5G) offers 66.9 mA/cm² above the band gap of 0.41 eV, of which a film 500 nm thick on a mirror, with no reflection at its front, absorbs 63.2. With only the radiative loss of a perfect absorber with that gap, a film's efficiency would be 9.7%. That is as uncertain as the absorption near the edge.", "The shift exceeds the gap that it corrects, so the strength of the absorption near the edge is uncertain. If p, d or f levels of Sb form a band edge, spin–orbit coupling mixes them, which can shrink the spread between polarisations.", "Spin–orbit coupling, which is left out, narrows the least direct gap by 0.25 eV, and may move the onsets by as much. A solar cell's efficiency could be far from this one.", "Spin–orbit coupling may invert these bands, which would make this spectrum's edge false.", "The onsets share the error of HSE06's gap. In our tests on 27 semiconductors to which it gave under 1 eV, HSE06 missed the measured gap by 0.2 eV on average.", "The remaining notes are on the crystal's structure and ground state.", "The crystal lies 79 meV per atom above another structure of this formula, a measured one (COD 9008853) in space group F-43m.", "In r²SCAN+rVV10, a gap as narrow as this crystal's is often half the real one, or less."]}, "run_times": {"this_property": ["HSE06 single point (8 atoms, 54 k-points): 12 s on 16 vCPUs (AMD EPYC).", "HSE06 single point with band energies (8 atoms, 54 k-points, bands at 3 k-points): 19 s on 16 vCPUs (AMD EPYC).", "r²SCAN+rVV10 single point with independent-particle optics (8 atoms, 128 k-points, 106 bands, k·p interpolation between the k-points): 48 s on 4 vCPUs (AMD EPYC).", "r²SCAN+rVV10 single point with independent-particle optics (8 atoms, 128 k-points, 1 k-point for the optics, 12 empty bands): 29 s on 4 vCPUs (AMD EPYC).", "Together these used 13 vCPU-minutes."]}}